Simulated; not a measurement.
{"film": "amorphous In–Sn–Zn oxide (In:Sn:Zn = 4:1:1)", "defect": "an oxygen vacancy", "series": "Oxygen vacancies in amorphous In–Sn–Zn oxide (In:Sn:Zn = 4:1:1), from site to site", "method": "Plane-wave PAW DFT in our DFT code, at the one k-point (¼, ¼, ¼) and at the film's own fixed lattice. r²SCAN found the structures, with the middle of a smooth cutoff at 330 eV in the searches and then at 540 eV. HSE06, DD-PBE0 and HISS are single points at those structures, at 510 eV. DD-PBE0 has 1/ε∞ = 0.248 of exact exchange, by the film's calculated ε∞, and HISS is a double range-separated hybrid. An even number of electrons was relaxed without spin, and then tested for a lower magnetic state in r²SCAN, but in the hybrids only at saddles with a narrow gap. \"HSE06, relaxed\" is no single point, but has each structure converged again in HSE06. At each charge DFT relaxed starting structures about the site, and for a full shell that stayed there a learned potential proposed more. The lowest form at the site was taken, which needn't be the lowest in the cell. Where hops were searched, it then settled, step by step, into any lower minimum that it reaches with its electrons kept, either over less than 0.2 eV or, if that minimum is no hop away, by a way no higher than its lowest hop. Values are for the settled form unless they say otherwise. A vacancy lies at that O site of the perfect film which is left over when all O are matched to those by the least movement, so it can move while trapped electrons stay on some of the same metals. An ionised one often settles at another site, and its main level then includes that move. Annealing, which wasn't done, would let an ionised one find lower sites and the glass close up further about it, and so raise its levels. Where no other start held two electrons, some moved metals or an O by 1 to 3 Å to make room for them, and how fast such a form arises is unknown. A formation energy has the Fermi level at the conduction edge, counts O from ½O₂ and H from ½H₂ at rest, and has Kumagai and Oba's correction for a charge's images. A level (q/q′) is the Fermi level at which those charges tie. Levels are counted from the same method's conduction edge in the perfect cell, with its atoms at rest, so a negative one is in the gap and a positive one in the band. That edge is at Γ, from a 2×2×2 mesh. Electrons that spread over more than a quarter of the atoms are the band's, and give no value. Atoms' shares and charges, lengths and harmonic wavenumbers are r²SCAN's. A free energy adds the ideal gas and three modes for each atom that comes or goes, and no other change in the film's vibrations or edges. To see whether the glass itself had relaxed, each full shell's form was undone, with any missing O put back in the best of up to 25 holes. A form one hop away wasn't, and may include such a gain. It's the end of one of the lowest few hops, and others may end lower. A metal counts as bonded to O and to H within 2.65 and 2.45 Å for In, 2.6 and 2.35 Å for Sn and 2.5 and 2.25 Å for Zn. A bond to O is broken or made if it passes that by 0.15 Å on both sides. Coordinates are in Å from the O, the vacant site, the H or the middle of two H.", "film's_making": "The film is modelled by 6 cubic and periodic cells of 150 atoms, with no surface and no hydrogen of their own. They're fully oxidised (In at +3, Sn at +4, Zn at +2), so no cation dopes them, and they have no carriers. A learned potential cooled each from a melt, at 30 K/ps from 1,900 to 700 K, at no pressure. Its cations began mixed at random, and cells so small can't show whether they would separate. r²SCAN relaxed the cells to zero pressure, though a cube keeps a shear stress, mostly of 1 to 2 GPa, and aged them: it put a vacancy (neutral, and +2) or a proton at each O, or a hydride beside each metal atom, relaxed, undid that and relaxed again, and kept forms that were over 0.04 eV lower with no O–O or metal–metal bond. A wider search can still find lower ones. A sputtered or ALD film isn't made so, and its structure may differ.", "known_errors": "A random sample of defects was repeated, across some tens of amorphous oxides of In or Sn with various other cations. At the same structures, 34 r²SCAN levels differed in VASP by 0.03 eV, and 70 formation energies by 0.05 (root mean squares; 2 and 4% of the gap). From each method's conduction edge, 136 levels lay on average 0.53 eV higher in r²SCAN than in the RPA with G₀W₀'s edge, and 0.38 higher in HSE06 (20 and 14% of G₀W₀'s gap). DD-PBE0's and HISS's differed from the RPA's by 2 and 4% of it (root mean squares), though their gaps are 19 and 23% wider. None of those was a one-electron level, or that of a hydroxyl's own search. The following tests are of the same methods in amorphous In–Ga–Zn oxides, and not in this film. At 34 sites r²SCAN's search was repeated with twice the effort and another seed. Of their 60 forms, 49 kept their energy within 0.05 eV. Seven came out lower, by up to 0.4 eV (about 30% of r²SCAN's gap), and four higher, by up to 0.75. Forms in five compositions were relaxed again in cells eight times as large, in r²SCAN at the lower cutoff and with no new search. Some bare vacancies then gave their electrons to the band, and fell by 0.4 to 1.5 eV (30% of r²SCAN's gap or more), so the small cell can hold forms that a film wouldn't. They were all three neutral ones whose filled level lay within 0.3 eV of the conduction edge, three of 13 from there to 0.7, and seven of nine at +1 within 0.6, but none of 13 deeper forms. With electrons kept at the defect, 39 levels moved by 0.05 eV (root mean square; 4% of that gap), and 81 formation energies by 0.06, but 20 others, in which more than five atoms move over 0.5 Å, by 0.18 (15%). Where the ionised vacancy barely stays at its site, how far it settles depends on the search. ", "lab_check": "Nothing that this method gives for defects in this film has been checked against measurements. Against six measured amorphous oxides with Sn or Mg, HSE06's gaps were on average 31% too narrow, and HISS's and DD-PBE0's 12 and 15% off (root mean squares). What follows is of the same method in oxides of In, Ga and Zn alone. We found no measured thermodynamic level or formation energy of this defect in an amorphous film, so those and their trends with composition are unchecked. In crystalline ZnO, each method makes the vacancy deep, with no stable +1 charge, as is observed. Its filled level's depth there was 32% (1.0 eV) less than its absorption peak's energy in HSE06, which misses our bar of 0.8 eV, and 9 to 11% less in DD-PBE0 and HISS. With no bar set, 53 neutral vacancies' filled levels in amorphous InGaZnO₄ were compared with the mean optical depths of states in two sorts of transistor, which were put down to vacancies only by comparison with DFT. On average HSE06's were 17 and 31% too shallow, DD-PBE0's 36 and 13% too deep, and HISS's within 15%. HSE06's gap of amorphous InGaZnO₄ is 21% under measured ones, and DD-PBE0's and HISS's are 8 to 9% over.", "cell": {"atoms": "In40 Sn10 Zn10 O90", "side_Å": 12.47, "film's_density_g/cm³": 6.72}, "site": "cell 2, site 80 (In4), an O that was chosen at random, apart from its cell's others, but its defect then led to a lower form of the cell, in which it needn't be a typical one", "that_O_in_the_perfect_film": {"its_metals_(and_how_many_O_each_has)": "In at 2.06 Å (5 O), In at 2.15 Å (5 O), In at 2.18 Å (6 O), In at 2.34 Å (6 O)", "Bader_charge_e": -1.28, "electron's_potential_energy_over_the_mean_at_O_eV": -0.08, "atoms_within_3.5_Å_xyz": "O 0.00 0.00 0.00; In 1.12 -0.44 -1.67; In 0.73 1.36 1.49; In 0.05 -1.66 1.40; In -2.29 0.06 0.44; O -0.92 0.32 2.28; O -2.13 1.17 -1.47; O -0.55 -1.36 -2.43; O 2.13 -1.26 1.46; O -0.26 3.03 0.65; O -0.36 -3.15 -0.04; O -2.22 -1.81 1.40; O 0.69 1.44 -2.79; O 2.90 0.59 -1.29; In -0.73 2.74 -1.81; O 2.72 1.68 1.41"}, "cell's_gap_eV": {"r²SCAN": 0.9, "HSE06": 1.93, "DD-PBE0": 2.59, "HISS": 2.79, "HSE06, relaxed": 2.03}, "calculated_static_permittivity_in_the_correction": 15.4, "charges": [{"charge": "+2", "starting_structures": "29, of which 11 went to another place or bonding", "film's_change": {"furthest_move": "O by 1.35 Å", "move_over_0.5_Å": "5 O and 1 In", "bonds_broken": "3 In–O", "bonds_made": "3 In–O and 1 Zn–O"}, "atoms_within_3.5_Å_xyz": "O 1.44 -0.55 0.56; In 1.27 -0.49 -1.56; O -0.91 0.33 1.90; In -0.16 -1.67 1.35; In 0.89 1.35 1.48; O -0.62 -1.28 -1.92; O -2.16 1.07 -1.32; In -2.77 -0.02 0.52; O -0.12 2.87 0.44; O 0.68 1.28 -2.72; In -0.76 2.61 -1.87; O -2.35 -1.86 1.41; O -0.43 -3.28 0.07; O 3.01 0.74 -1.40", "formation_energy_eV": {"r²SCAN": 1.64, "HSE06": 1.66, "DD-PBE0": 2.27, "HISS": 2.64, "HSE06, relaxed": 1.7}, "of_which_the_images'_correction_in_r²SCAN_eV": 0.34}, {"charge": "+1", "starting_structures": "4, of which 4 gave electrons to the conduction band", "no_form": "r²SCAN found none here, and the hybrids weren't tried."}, {"charge": "0", "starting_structures": "37, of which 11 gave electrons to the conduction band", "trapped_electrons": {"of_the_highest_filled_level": "In with 4 O has 17% (and gains 0.57 e), In with 4 O has 10% (and gains 0.31 e)", "closest_of_those_metals": "In–In at 3.18 Å, against 3.66 in the perfect film"}, "film's_change": {"furthest_move": "In by 0.45 Å", "bonds_made": "1 In–O"}, "atoms_within_3.5_Å_xyz": "In 1.08 -0.27 -1.41; In 0.82 1.33 1.32; In 0.01 -1.64 1.38; O -0.90 0.29 1.93; O -0.57 -1.26 -2.21; O -2.12 1.12 -1.35; In -2.73 -0.02 0.51; O 2.12 -1.24 1.43; O -0.22 3.04 0.63; O -0.38 -3.13 -0.03; O 0.70 1.45 -2.76; O -2.29 -1.86 1.39; O 2.98 0.70 -1.31; In -0.73 2.74 -1.81", "trapped_electrons'_Kohn–Sham_level_eV": {"r²SCAN": -0.02, "HSE06": -0.39, "DD-PBE0": -1.0, "HISS": -0.73, "HSE06, relaxed": -0.67}, "formation_energy_eV": {"r²SCAN": 3.02, "HSE06": 2.85, "DD-PBE0": 2.88, "HISS": 3.43, "HSE06, relaxed": 2.81}}], "level_(+2/0)_from_the_conduction_edge_eV": {"r²SCAN": 0.69, "HSE06": 0.6, "DD-PBE0": 0.31, "HISS": 0.4, "HSE06, relaxed": 0.55}, "stable_charge_at_the_conduction_edge,_before_any_hop": {"r²SCAN": "+2", "HSE06": "+2", "DD-PBE0": "+2", "HISS": "+2", "HSE06, relaxed": "+2"}, "those_methods_agree_on_it": true, "notes": ["Adding this defect and undoing it lowered the cell by 0.06 eV in r²SCAN, so the search began again from the lower cell, in which the chosen O may have moved, and all values are counted from that.", "At charge +2, the film doesn't go back once the defect is undone, but in r²SCAN stays 0.08 eV over where it began.", "At charge 0, in r²SCAN, the highest filled level lies over the conduction edge or within 0.3 eV of it, so in a larger cell the band may take its electrons.", "At charge 0, r²SCAN's search found a way under 0.2 eV high on which it gives electrons to the conduction band."], "note_on_the_runs": "A run of rough relaxations has up to four, with the time of all and the steps of the longest.", "run_times": ["rough r²SCAN relaxations of a search, in our DFT code, 69 runs (149 to 150 atoms): 57 to 1,654 s each on 4 vCPUs (AMD EPYC, AMD EPYC 9755, Intel Xeon).", "relaxations with a learned potential, and not DFT, 3 runs (149 atoms): 3 to 8 s each on one shared H100.", "r²SCAN relaxation and single point, in our DFT code, 5 runs (149 to 150 atoms): 120 to 397 s each on 8 vCPUs (AMD EPYC, Intel Xeon).", "single points in HSE06, DD-PBE0, HISS, with the search for lower states, in our DFT code, 3 runs (149 to 150 atoms): 39 to 53 s each on one H100.", "HSE06 relaxation and single point, in our DFT code, 3 runs (149 to 150 atoms): 22 to 28 s each on one H100.", "the molecule O₂ in each method, in our DFT code (2 atoms): 44 s on one H200.", "r²SCAN force constants by finite differences, in our DFT code (150 atoms): 558 s on 8 vCPUs (Intel Xeon).", "single points in r²SCAN, HSE06, DD-PBE0, HISS, with the search for lower states, in our DFT code (150 atoms): 102 s on one H100.", "single points in HSE06, with the search for lower states, in our DFT code (150 atoms): 41 s on one H100."]}